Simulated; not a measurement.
{"formula": "BaLaCuSe3", "space_group": "Pnma", "property": "electronic permittivity and Born charges", "method": {"name": "HSE06 perturbation theory, with the ions held, on the structure from r²SCAN+rVV10", "program": "dft", "known_error": "In our tests of HSE06 on 19 crystals without moments, the electronic permittivity was typically 2% from the measured one, and at worst 35% too low."}, "notes": ["Those differ slightly, which adds to the error of any difference between the runs, and can by itself fail a check.", "The indices and the reflectance, at normal incidence, hold well below the gap and above the vibrations, and the polarisability is by Clausius and Mossotti's relation. A single permittivity is a mean over directions, and the single index and the reflectance follow from the mean electronic permittivity. The principal indices are listed lowest first, and the birefringence is their spread.", "Tensors have x along a and y in the plane of a and b, and a Born tensor is that of the atom at its site's listed position, with a row for each direction of the field. An element's sites are numbered in the structure's order.", "The structure's stability wasn't tested in HSE06.", "The remaining notes are on the crystal's structure and ground state.", "r²SCAN+rVV10 puts Cu's and Ag's filled d levels too high, so such a compound's gap is typically 0.6 to 1.1 eV too narrow, and can close."], "caution": "Some of these results are doubtful; see the notes after them.", "structure": {"cell": {"a": 11.218, "b": 4.275, "c": 13.792}, "sites": [["Ba", "4c", 0.2188, 0.25, 0.005], ["La", "4c", 0.4873, 0.25, 0.7655], ["Cu", "4c", 0.2623, 0.25, 0.2831], ["Se", "4c", 0.0965, 0.25, 0.399], ["Se", "4c", 0.2435, 0.25, 0.6821], ["Se", "4c", 0.4467, 0.25, 0.3795]], "relaxed_in": "r²SCAN+rVV10", "starting_structure": "a calculated one from the Materials Project"}, "values": {"electronic_permittivity": 6.21, "refractive_index": 2.49, "principal_refractive_indices": [2.394, 2.537, 2.544], "birefringence": 0.15, "reflectance_below_the_gap": 0.183, "electronic_polarisability_Å3_per_formula_unit": 25.1, "electronic_permittivity_tensor": [[6.44, 0, 0], [0, 6.47, 0], [0, 0, 5.73]], "born_charges_e": [{"site": "Ba", "mean": 2.87, "tensor": [[2.47, 0, -0.02], [0, 2.71, 0], [-0.19, 0, 3.42]]}, {"site": "La", "mean": 3.91, "tensor": [[4.78, 0, -0.55], [0, 4.37, 0], [-0.34, 0, 2.6]]}, {"site": "Cu", "mean": 0.55, "tensor": [[0.44, 0, 0.05], [0, 0.74, 0], [0.04, 0, 0.47]]}, {"site": "Se1", "mean": -2.4, "tensor": [[-2.17, 0, -0.6], [0, -2.86, 0], [-0.45, 0, -2.16]]}, {"site": "Se2", "mean": -2.46, "tensor": [[-3.17, 0, 0.04], [0, -2.21, 0], [0.07, 0, -1.98]]}, {"site": "Se3", "mean": -2.48, "tensor": [[-2.34, 0, 0.37], [0, -2.75, 0], [0.12, 0, -2.34]]}]}, "ground_state": {"method": "r²SCAN+rVV10", "program": "dft", "energy_above_hull_meV_per_atom": 0, "magnetic_order": "none"}, "notes_on_the_results": {"notes": ["The field's k-mesh was a little too coarse. So HSE06's response is corrected by two thirds of the change that r²SCAN shows from that mesh to a converged one, since HSE06's electronic permittivity changed by about that share in our tests. Uncorrected, the mean electronic permittivity is 6.09.", "Where the gap without exact exchange is narrow or closed, as it is here, HSE06's electronic permittivity can be far off.", "The remaining notes are on the crystal's structure and ground state.", "An estimate puts this formula's other structure higher. It rests on a stored DFT result in the DFT code's r²SCAN, shifted by a fit to the scale of the DFT code's r²SCAN+rVV10. Only the shift depends on a structure that a learned potential relaxed."]}, "run_times": {"this_property": ["HSE06 single point (24 atoms, 12 k-points): 76 s on 16 vCPUs (AMD EPYC).", "HSE06 DFPT permittivity and Born charges with their ground state (24 atoms, 12 k-points): 53 min on 32 vCPUs (AMD EPYC).", "r²SCAN DFPT permittivity and Born charges with their ground state (24 atoms, 12 k-points): 6.0 min on 16 vCPUs (AMD EPYC).", "r²SCAN DFPT permittivity and Born charges with their ground state (24 atoms, 40 k-points, further k-points of its own for the field's response): 3.4 min on 16 vCPUs (AMD EPYC).", "Together these used 31 vCPU-hours."]}}